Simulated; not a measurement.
{"formula": "IrGa3", "space_group": "Imm2", "property": "relaxed structure and formation energy", "method": {"name": "r²SCAN", "program": "our DFT code", "known_error": "On alloys and other crystals with few anions or none in our tests, it missed measured formation enthalpies by 0.05 eV per atom and volumes by 1.5% on average. Its competing phases and elements may have used any of our builds. Put on one zero, their energies agreed within 0.13 meV per atom in nine of ten, but about one magnetic run in fifty ended in another state."}, "notes": ["A learned potential took the relaxation's first steps, and DFT finished it. No distortion of lower symmetry was looked for, except any that an order of spins or orbitals brings, so the crystal may be unstable against one.", "The values with spin–orbit coupling rest on a further run, with no atom moved. All the others leave it out. In our tests on six compounds, our DFT code and VASP differed by 0.01 eV per atom on average in the coupling's effect on the formation energy.", "The hull is built from a list of measured and predicted phases of these elements, in the same method. Most of those were relaxed by a learned potential and then loosely by DFT, which in a few left the potential's cell as it was.", "In our tests the cohesive energies of 22 transition metals missed by 0.4 eV per atom on average, and a compound carries its elements' errors in proportion.", "The states at the Fermi level are averaged over about 0.1 eV.", "A label such as Ga1 counts that element's sites, in the structure's order.", "The formation energy is relative to fcc Ir and α-Ga."], "values": {"formation_energy_eV_per_atom": -0.326, "energy_above_hull_meV_per_atom": 80, "cohesive_energy_eV_per_atom": 4.24, "band_gap_eV": 0.0, "states_at_fermi_level_per_eV_per_atom": 0.11, "unenhanced_sommerfeld_coefficient_mJ_per_K2_per_mol_of_atoms": 0.26, "density_g_per_cm3": 10.38, "volume_Å3_per_atom": 16.06, "magnetic_order": "none", "formation_energy_with_spin_orbit_eV_per_atom": -0.314, "band_gap_with_spin_orbit_eV": 0.0, "states_at_fermi_level_with_spin_orbit_per_eV_per_atom": 0.1, "dimensions_of_bonding": 3, "is_polar": true, "nearest_neighbours_Å": {"Ir–Ga": 2.53, "Ga–Ga": 2.58}, "neighbours": {"Ir": "8 Ga (2 at 2.53, 2 at 2.60 and 4 at 2.62 Å) and 2 Ir at 3.04 Å", "Ga1": "2 Ir at 2.53 Å and 8 Ga (2 at 2.60, 4 at 2.81 and 2 at 3.04 Å)", "Ga2": "6 Ga at 2.58 to 3.04 Å and 3 Ir (1 at 2.60 and 2 at 2.62 Å)"}, "lowest_mixture_of_other_formulas": [{"formula": "Ir4Ga9", "space_group": "I4_1/acd", "share_of_atoms": 0.542, "formation_energy_eV_per_atom": -0.486, "structure_is_by_analogy": true}, {"formula": "Ir2Ga9", "space_group": "Pc", "share_of_atoms": 0.458, "formation_energy_eV_per_atom": -0.312, "structure_is_from": "the Materials Project"}], "energy_above_that_mixture_meV_per_atom": 80}, "measured": ["Measured on IrGa3 (P42/mnm): formation enthalpy -165 kJ/mol (298 K, direct synthesis calorimetry)."], "structure": {"cell": {"a": 3.036, "b": 7.087, "c": 5.971}, "sites": [["Ir", "2a", 0, 0, 0], ["Ga", "2b", 0, 0.5, 0.1613], ["Ga", "4d", 0, 0.3178, 0.7837]], "relaxed_in": "r²SCAN", "before_relaxation": {"source": "a calculated one from the Alexandria database", "space_group": "Imm2", "cell": {"a": 3.061, "b": 7.196, "c": 6.025}, "sites": [["Ir", "2a", 0, 0, 0], ["Ga", "2b", 0, 0.5, 0.1593], ["Ga", "4d", 0, 0.3162, 0.7823]]}}, "notes_on_the_results": {"notes": ["Another structure of this formula, one built by analogy with a form of IrIn₃, in space group Pnma, lies 73 meV per atom below the crystal. That structure has a formation energy of −0.398 eV per atom and 16.2 Å³ per atom, and is listed with 16 atoms in its primitive cell. On its own mesh of k-points, that structure's gap is zero in r²SCAN.", "Another structure of this formula, one from the Materials Project in space group P4_2/mnm, lies 49 meV per atom below the crystal.", "No moments survive from a start with parallel spins.", "It has no gap, as the valence and conduction bands overlap, by at least 0.48 eV.", "With spin–orbit coupling it has no gap, as the valence and conduction bands overlap by at least 0.50 eV. Without it there is none, as they overlap by at least 0.48 eV. The two overlaps come from different k-points, so a change in them needn't all be the coupling's."]}, "run_times": {"relaxation_and_ground_state": ["The learned potential PET-MAD, first guess at the structure, which DFT may not use (4 atoms): 13 s on 4 vCPUs (AMD EPYC).", "Our DFT code, r²SCAN single point, 3 runs (4 atoms): from 10 s (540 k-points, light settings) to 13 s (540 k-points, spin-polarised, light settings) on 4 vCPUs (Intel Xeon), summing to 34 s.", "Our DFT code, r²SCAN relaxation (4 atoms, 576 k-points, 5 steps): 18 s on 4 vCPUs (Intel Xeon).", "Our DFT code, r²SCAN relaxation (4 atoms, 3,456 k-points, 6 steps): 20 s on 16 vCPUs (Intel Xeon).", "Our DFT code, r²SCAN single point with band energies, 3 runs (4 atoms, 800 k-points): from 15 s (bands at 15 k-points) to 29 s (bands at 524 k-points) on 4 vCPUs (Intel Xeon), summing to 62 s.", "Our DFT code, r²SCAN single point with band energies (4 atoms, 800 k-points, bands at 2,137 k-points): 28 s on 16 vCPUs (Intel Xeon).", "Our DFT code, r²SCAN single point with density of states (4 atoms, 2,880 k-points): 20 s on 16 vCPUs (Intel Xeon).", "Our DFT code, r²SCAN+SOC single point with density of states (4 atoms, 2,880 k-points): 18 s on 16 vCPUs (AMD EPYC).", "Our DFT code, r²SCAN+SOC single point with band energies (4 atoms, 2,880 k-points, bands at 13 k-points): 31 s on 16 vCPUs (Intel Xeon).", "Together these used 40 vCPU-minutes."]}}